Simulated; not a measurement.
{"formula": "Cu4SnSb", "space_group": "F-43m", "property": "relaxed structure and formation energy", "method": {"name": "r²SCAN", "program": "dft", "known_error": "On alloys and other crystals with few anions or none in our tests, it missed measured formation enthalpies by 0.05 eV per atom and volumes by 1.5% on average. Its competing phases and elements may have used any of our builds. Put on one zero, their energies agreed within 0.13 meV per atom in nine of ten, but about one magnetic run in fifty ended in another state."}, "notes": ["A learned potential took the relaxation's first steps, and DFT finished it. No distortion of lower symmetry was looked for, except any that an order of spins or orbitals brings, so the crystal may be unstable against one.", "The values with spin–orbit coupling rest on a further run, with no atom moved. All the others leave it out.", "The hull is built from a list of measured and predicted phases of these elements, in the same method. Most of those were relaxed by a learned potential and then loosely by DFT, which in a few left the potential's cell as it was.", "In our tests the cohesive energies of 22 transition metals missed by 0.4 eV per atom on average, and a compound carries its elements' errors in proportion.", "The states at the Fermi level are averaged over about 0.1 eV.", "The formation energy is relative to fcc Cu, grey Sn and rhombohedral Sb.", "Our list of phases has no other structure of this formula, so none was compared.", "r²SCAN puts grey tin, the reference for Sn, about 0.1 eV per atom too far below white tin, the metal (against the real difference in Mehl et al., arXiv:2010.07168). So a metal's formation energy can be about 0.1 eV too high for each Sn atom, as our fit to measured intermetallics also finds, with a wide scatter. That changes its energy above the hull only where elemental Sn is a competing phase."], "values": {"formation_energy_eV_per_atom": 0.16, "energy_above_hull_meV_per_atom": 167, "cohesive_energy_eV_per_atom": 3.4, "band_gap_eV": 0.0, "states_at_fermi_level_per_eV_per_atom": 0.28, "unenhanced_sommerfeld_coefficient_mJ_per_K2_per_mol_of_atoms": 0.66, "density_g_per_cm3": 8.77, "volume_Å3_per_atom": 15.61, "magnetic_order": "none", "formation_energy_with_spin_orbit_eV_per_atom": 0.165, "band_gap_with_spin_orbit_eV": 0.0, "states_at_fermi_level_with_spin_orbit_per_eV_per_atom": 0.29, "dimensions_of_bonding": 3, "is_polar": false, "nearest_neighbours_Å": {"Cu–Cu": 2.55, "Cu–Sb": 2.99, "Cu–Sn": 2.99}, "neighbours": {"Cu": "6 Cu at 2.55 Å, 3 Sn at 2.99 Å and 3 Sb at 2.99 Å [icosahedron]", "Sn": "12 Cu at 2.99 Å and 4 Sb at 3.12 Å", "Sb": "12 Cu at 2.99 Å and 4 Sn at 3.12 Å"}, "lowest_mixture_of_other_formulas": [{"formula": "Cu", "share_of_atoms": 0.667}, {"formula": "SnSb", "space_group": "C2/m", "share_of_atoms": 0.333, "formation_energy_eV_per_atom": -0.019, "structure_is_by_analogy": true}], "energy_above_that_mixture_meV_per_atom": 167}, "structure": {"cell": {"a": 7.209}, "sites": [["Cu", "16e", 0.6251, 0.6251, 0.6251], ["Sn", "4a", 0, 0, 0], ["Sb", "4c", 0.25, 0.25, 0.25]], "relaxed_in": "r²SCAN", "before_relaxation": {"source": "a calculated one from the Alexandria database", "space_group": "F-43m", "cell": {"a": 7.304}, "sites": [["Cu", "16e", 0.6249, 0.6249, 0.6249], ["Sn", "4a", 0, 0, 0], ["Sb", "4c", 0.25, 0.25, 0.25]]}}, "notes_on_the_results": {"notes": ["No lower state came from starting with parallel or opposed spins."]}, "run_times": {"relaxation_and_ground_state": ["The learned potential PET-MAD, first guess at the structure, which DFT may not use (6 atoms): 10 s on 4 vCPUs (AMD EPYC).", "r²SCAN single point, 10 runs: from 7 s (6 atoms, 7×7×7 k-mesh, light settings) to 51 s (12 atoms, 256 k-points, spin-polarised, light settings) on 4 vCPUs (Intel Xeon), summing to 2.8 min.", "r²SCAN relaxation (6 atoms, 432 k-points, 4 steps): 10 s on 4 vCPUs (Intel Xeon).", "r²SCAN single point with band energies (6 atoms, 8×8×8 k-mesh, bands at 96 k-points): 19 s on 4 vCPUs (Intel Xeon).", "r²SCAN single point with density of states (6 atoms, 6×6×6 k-mesh, 12×12×12 k-mesh for the density of states): 12 s on 4 vCPUs (Intel Xeon).", "r²SCAN+SOC single point with density of states (6 atoms, 6×6×6 k-mesh, 12×12×12 k-mesh for the density of states): 11 s on 16 vCPUs (AMD EPYC).", "Together these used 18 vCPU-minutes."]}}